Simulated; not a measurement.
{"formula": "Rb2AgCuF6", "space_group": "Fm-3m", "property": "band gap", "method": {"name": "HSE06, without phonons or spin–orbit coupling", "program": "dft", "known_error": "In our tests on 44 magnetic insulators of 3d metals, HSE06 missed the measured gap, mostly an edge of absorption, by 0.7 eV on average, and was usually too wide."}, "notes": ["Whether the gap is direct is judged in the zone of the magnetic cell, which is twice as large as the crystal's primitive cell and folds its bands.", "HSE06 can hold up moments and open a false gap in a compound of more than divalent copper that is really a metal.", "The remaining notes are on the crystal's structure and ground state.", "A non-collinear magnetic order, of which none was calculated, may be lower.", "r²SCAN can choose the wrong magnetic order, or give one to a crystal that really has none."], "caution": "The crystal's structure or ground state is in some doubt; see the notes after the results.", "values": {"band_gap_eV": 1.36, "gap_type": "indirect", "least_direct_gap_eV": 1.51}, "structure": {"cell": {"a": 8.465}, "sites": [["Rb", "8c", 0.25, 0.25, 0.25], ["Ag", "4a", 0, 0, 0], ["Cu", "4b", 0.5, 0.5, 0.5], ["F", "24e", 0.2719, 0, 0]], "relaxed_in": "r²SCAN", "starting_structure": "a calculated one from the Open Quantum Materials Database"}, "ground_state": {"method": "r²SCAN", "program": "dft", "energy_above_hull_meV_per_atom": 0, "band_gap_eV": 0.45, "magnetic_order": "antiferromagnetic"}, "notes_on_the_results": {"notes": ["The remaining notes are on the crystal's structure and ground state.", "In its magnetic order, a distortion strains the crystal by up to 0.8% and shifts atoms by up to 0.02 Å, which is averaged out in the structure that is given."]}, "run_times": {"this_property": ["HSE06 single point with band energies (20 atoms, 32 k-points, bands at 3 k-points, spin-polarised): 51 s on 16 vCPUs (Intel Xeon)."]}}